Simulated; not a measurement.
{"reaction": "TeH(NEt2) → Te + HNEt2", "what": "Reductive elimination of H–NEt2 from (diethylamido)hydridotellurium, in the gas", "ligands": {"NEt2": "diethylamido"}, "about": "Each species is calculated as one uncharged molecule in vacuum, in its lowest form found, whatever its form in a real solid, liquid or vapour. Molecules are chosen to fill series, and some have never been made.", "series": ["Reductive elimination of H–NEt2 from MH(NEt2), in the gas", "Reductive elimination of H–X from TeHX, in the gas"], "method": {"program": "The DFT code, in Gaussian basis sets, with all electrons and scalar relativity (X2C).", "structures": "Shapes, conformers and spins were searched with the learned potential OrbMol-v2. The lowest few of each spin were then relaxed in PBE0-D3(BJ), which also gave the harmonic vibrations. That used x2c-TZVPPall on C and H, and the energies' basis on other atoms.", "energies": "Single points on those structures, each with a search for lower electronic states, in x2c-TZVPPall (quadruple zeta from K on) with added diffuse functions, and with no counterpoise correction. Open shells are unrestricted, and so is a singlet where that lowers it. Each species has the spin that is lowest in ωB97M-V, which is the main method. ωB97M(2) is a double hybrid.", "CCSD(T)": "On restricted Hartree–Fock orbitals, in x2c-TZVPPall, plus MP2's change on going to x2c-QZVPPall with added diffuse functions. Hf to Hg instead have cc-pwCVTZ-PP and cc-pwCVQZ-PP, with core potentials. The valence is correlated, with any shells just under it, and the rest is frozen. It isn't extrapolated to a complete basis.", "thermal_terms": "An ideal gas at 1 bar, of rigid rotors with PBE0-D3(BJ)'s unscaled harmonic vibrations. The entropy of modes under about 100 cm⁻¹ is damped by Grimme's formula. Only one conformer counts, so entropies and free energies of floppy molecules are rough. All the methods share these terms, and the spin–orbit shift.", "charges_and_bond_orders": "Intrinsic charges and spin populations come from the DFT code's own form of intrinsic atomic orbitals, and bond orders are Wiberg–Mayer indices in similar orbitals.", "spin_orbit_coupling": "Only degenerate radicals' first-order lowering is counted, from their PBE0 orbitals, or for a free atom from the DFT code's built-in PBE atom."}, "check_against_measurements": "This reaction counts as unchecked, as the check had too few cases like it. On 16 measured enthalpies of reductive elimination (of H2, CH4, SiH4 or a halogen, mostly from groups 13 and 14), ωB97M-V is off by a mean of 11 kJ/mol (3.7%), and passes the marks that were set beforehand.", "check_of_the_search": "Of 139 random reactions that were searched again, with 2.5 times the effort and other random starts, 0 of 263 species and 2 of 32 saddles came out over 4 kJ/mol lower. The largest fall in a barrier was 41 kJ/mol (13%). The reaction enthalpies moved by a mean of 0.1 kJ/mol (0.04%). That leaves out 1 whose repeat hadn't ended.", "doubts": ["Te has a degenerate ground state, whose spin–orbit lowering (about 27 kJ/mol to first order) is treated only roughly, and may be missed in part or wholly. Every method shares that error."], "products_less_reactants": {"enthalpy_at_298_K_kJ_per_mol": {"ωB97M-V": 43.4, "PBE0-D3(BJ)": 54.6, "r²SCAN-D4": 50.5, "ωB97M(2)": 54.8, "CCSD(T)": 51.3}, "agreement": "The 5 values agree on its sign. They span 11 kJ/mol, or 26% of ωB97M-V's.", "its_parts_kJ_per_mol": {"ωB97M-V electronic energy": 57.7, "spin–orbit shift": -26.6, "PBE0-D3(BJ) zero-point energy": 10.9, "heating to 298 K": 1.4}, "PBE0-D3(BJ)_entropy_at_298_K_J_per_mol_K": 124, "ωB97M-V_Gibbs_energy_at_1_bar_kJ_per_mol": {"298 K": 7, "500 K": -18, "700 K": -43}, "D3(BJ)_dispersion's_part_of_PBE0's_value_kJ_per_mol": 15.3}, "barrier": {"path": "One step, in the reactant's spin, in which a hydrogen moves from the centre to the ligand, which leaves. No other mechanism was searched, and one may be faster. No saddle in the product's spin was searched, nor the crossing to it, so the real rate may be higher or lower by powers of ten.", "search": "It's the lowest found in 32 tries with the learned potential OrbMol-v2, refined in PBE0-D3(BJ). Only the potential's own saddle, which lies close by, was followed downhill to both sides.", "check_against_measurements": "This reaction counts as unchecked, as the check had too few cases like it. A check on 9 measured activation energies (of β-hydride elimination from alkyls of B, Al and Ga, and of the decay of SiH4, Si2H6 and GeH4) missed its marks, as only 5 gave a saddle in PBE0. With ωB97M-V added for such saddles, 9 of the same cases give one, and ωB97M-V is off by a mean of 10 kJ/mol (6.3%), and most on Si2H6, whose saddle lies under its products. Its changes between like molecules are 83% off, and too few are clear for a verdict.", "notes": ["The saddle is a singlet, and leads to products of that spin or to their complex. Reaching the triplet product needs a change of spin, and a saddle in that spin may lie lower."], "from_the_separate_reactants_to_the_saddle_without_tunnelling": {"enthalpy_at_298_K_kJ_per_mol": {"ωB97M-V": 137.5, "PBE0-D3(BJ)": 126.4, "r²SCAN-D4": 118.8, "ωB97M(2)": 131.7, "CCSD(T)": 127.3}, "agreement": "The 5 values agree on its sign. They span 19 kJ/mol, or 14% of ωB97M-V's.", "its_parts_kJ_per_mol": {"ωB97M-V electronic energy": 144.7, "spin–orbit shift": -1.8, "PBE0-D3(BJ) zero-point energy": -4.4, "heating to 298 K": -0.9}, "PBE0-D3(BJ)_entropy_at_298_K_J_per_mol_K": -5, "ωB97M-V_Gibbs_energy_at_1_bar_kJ_per_mol": {"298 K": 139, "500 K": 140, "700 K": 142}, "D3(BJ)_dispersion's_part_of_PBE0's_value_kJ_per_mol": -0.4}, "saddle_in_PBE0-D3(BJ)": {"imaginary_wavenumber_cm⁻¹": 1437, "breaking": [{"bond": "Te–H", "length_Å": 1.741, "order": 0.71}, {"bond": "Te–N", "length_Å": 2.171, "order": 0.92}], "forming": [{"bond": "N–H", "length_Å": 1.542, "order": 0.25}], "moving_hydrogen's_intrinsic_charge_e": 0.15, "centre's_intrinsic_charge_e": -0.04, "atoms_Å": "Te 0.000 0.000 0.000; H -0.218 -1.267 -1.174; C -1.869 -2.137 2.088; C -1.672 -2.450 0.618; N -0.355 -2.140 0.090; C 0.740 -2.923 0.632; C 1.986 -2.876 -0.222; H -1.669 -1.080 2.283; H -1.212 -2.735 2.722; H -2.899 -2.341 2.385; H -2.401 -1.900 0.019; H -1.841 -3.519 0.433; H 0.981 -2.615 1.659; H 0.376 -3.958 0.683; H 2.393 -1.864 -0.267; H 1.769 -3.204 -1.240; H 2.750 -3.532 0.198"}}, "rates": {"method": "Transition-state theory for this one path, with no tunnelling or recrossing. It's capped where the step or its reverse would outrun the collisions of hard spheres 5 Å across. No saddle in the product's spin was searched, nor the crossing to it, so the real rate may be higher or lower by powers of ten. It's the forward rate alone, in the high-pressure limit, so a small molecule at a reactor's pressure can be far slower, and a surface far faster. The rates aren't checked against measurements, and an error of 10 kJ/mol changes one 8-fold at 300 °C. The methods share their entropies, whose error can be tenfold too, and isn't in the spread.", "200 °C": {"log10_of_the_rate_per_s": {"ωB97M-V": -2.5, "PBE0-D3(BJ)": -1.2, "r²SCAN-D4": -0.4, "ωB97M(2)": -1.8, "CCSD(T)": -1.3}, "spread_across_methods_in_powers_of_ten": 2.1, "in_ωB97M-V": {"set_by": "the saddle", "ΔH_kJ_per_mol": 137, "log10_of_the_prefactor_of_exp(−ΔH/RT)_per_s": 12.6}}, "300 °C": {"log10_of_the_rate_per_s": {"ωB97M-V": 0.3, "PBE0-D3(BJ)": 1.3, "r²SCAN-D4": 2.0, "ωB97M(2)": 0.8, "CCSD(T)": 1.2}, "spread_across_methods_in_powers_of_ten": 1.7, "in_ωB97M-V": {"set_by": "the saddle", "ΔH_kJ_per_mol": 136, "log10_of_the_prefactor_of_exp(−ΔH/RT)_per_s": 12.7}}, "400 °C": {"log10_of_the_rate_per_s": {"ωB97M-V": 2.2, "PBE0-D3(BJ)": 3.0, "r²SCAN-D4": 3.6, "ωB97M(2)": 2.6, "CCSD(T)": 3.0}, "spread_across_methods_in_powers_of_ten": 1.5, "in_ωB97M-V": {"set_by": "the saddle", "ΔH_kJ_per_mol": 135, "log10_of_the_prefactor_of_exp(−ΔH/RT)_per_s": 12.7}}}, "species": [{"species": "TeH(NEt2)", "name": "(diethylamido)hydridotellurium", "formula": "C4H11NTe", "spin": "singlet", "starts_relaxed": {"by the learned potential": 36, "by DFT, until clearly higher": 3}, "in_PBE0-D3(BJ)": {"bonds_to_the_centre": [{"ligand": "H", "count": 1, "distances_Å": {"Te–H": 1.678}, "bond_order": 0.94, "relaxed_force_constant_N_per_m": 244, "ligand's_intrinsic_charge_e": -0.06}, {"ligand": "NEt2", "count": 1, "distances_Å": {"Te–N": 2.016}, "bond_order": 0.92, "relaxed_force_constant_N_per_m": 250, "ligand's_intrinsic_charge_e": -0.25}], "angles_degrees": {"H–Te–N": [99]}, "centre's_charge_e": {"intrinsic": 0.31, "Bader": 0.66}, "dipole_moment_D": 1.14, "highest_filled_level_eV": -6.19, "orbital_gap_eV": 5.37, "zero_point_energy_kJ_per_mol": 381.5, "entropy_at_298_K_J_per_mol_K": 392, "strongest_harmonic_infrared_bands_[cm⁻¹,km/mol]": [[694, 39], [2044, 88], [2975, 49], [3016, 42], [3126, 75]], "atoms_Å": "Te 0.000 0.000 0.000; H 0.151 0.039 -1.671; C -1.429 -2.828 -1.675; C -1.251 -2.669 -0.175; N -0.033 -1.999 0.262; C 1.188 -2.729 -0.052; C 2.353 -2.345 0.832; H -0.618 -3.408 -2.119; H -1.464 -1.855 -2.170; H -2.365 -3.346 -1.892; H -1.251 -3.658 0.300; H -2.099 -2.120 0.239; H 0.955 -3.789 0.106; H 1.476 -2.632 -1.110; H 2.099 -2.486 1.883; H 2.631 -1.299 0.686; H 3.223 -2.960 0.596"}}, {"species": "Te", "name": "tellurium atom", "formula": "Te", "spin": "triplet", "⟨S²⟩_in_ωB97M-V": 2.003, "spins_tried": ["singlet", "triplet"], "electronic_energies_of_other_low_spins_over_this_one_kJ_per_mol": {"broken-symmetry singlet (a mixture of spins, with ⟨S²⟩ = 1.01 in ωB97M-V)": {"ωB97M-V": 29.7, "PBE0-D3(BJ)": 32.4, "r²SCAN-D4": 31.2, "ωB97M(2)": 35.5}}, "in_PBE0-D3(BJ)": {"centre's_intrinsic_spin_population": 2.0, "dipole_moment_D": 0.0, "highest_filled_level_eV": -6.29, "orbital_gap_eV": 2.26, "zero_point_energy_kJ_per_mol": 0.0, "entropy_at_298_K_J_per_mol_K": 183, "atoms_Å": "Te 0.000 0.000 0.000"}}, {"species": "HNEt2", "name": "diethylamine", "formula": "C4H11N", "smiles": "CCNCC", "spin": "singlet"}], "run_times": ["search over shapes, conformers and spins, with the learned potential OrbMol-v2, 2 runs (16 to 17 atoms): 100 to 105 s each on 4 vCPUs (AMD EPYC).", "PBE0-D3(BJ) relaxations and vibrations, in the DFT code (17 atoms): 213 s on 8 vCPUs (AMD EPYC).", "single points in four functionals, with PBE0's charges and bond orders, in the DFT code, 2 runs (17 atoms): 138 to 204 s each on 8 vCPUs (AMD EPYC).", "PBE0-D3(BJ) relaxations and vibrations, in the DFT code, 2 runs (1 to 16 atoms): 31 to 40 s each on 4 vCPUs (AMD EPYC).", "single points in four functionals, with PBE0's charges and bond orders, in the DFT code, 3 runs (1 to 16 atoms): 12 to 66 s each on 4 vCPUs (AMD EPYC).", "PBE0 single points without and with spin–orbit coupling, in the DFT code, 4 runs (1 to 17 atoms): 6 to 28 s each on 4 vCPUs (AMD EPYC).", "CCSD(T) in a triple-zeta basis, and MP2 in a quadruple-zeta one, in the DFT code, 3 runs (16 to 17 atoms): 30 to 207 s each on 16 vCPUs (AMD EPYC).", "CCSD(T) in a triple-zeta basis, and MP2 in a quadruple-zeta one, in the DFT code (1 atoms): 10 s on 4 vCPUs (AMD EPYC).", "search for the saddle point, with the learned potential OrbMol-v2 (17 atoms): 209 s on 4 vCPUs (AMD EPYC).", "PBE0-D3(BJ) saddle search and vibrations, in the DFT code (17 atoms): 147 s on 8 vCPUs (AMD EPYC)."]}